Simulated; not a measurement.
{"formula": "C5H7ClN2O3S", "space_group": "P2_1/c", "property": "Bader charges", "method": {"name": "r²SCAN+rVV10, with Bader's analysis of the density", "program": "our DFT code", "known_error": "In our tests on over 100 crystals, our DFT code's and VASP's mean charges of an element differed by 0.01 e in the median, and by about 0.3 e at most, in perchlorates, where our DFT code's match a calculation with all the electrons."}, "notes": ["Sites are numbered by element in the order of the structure's list, and are given only where an element's atoms differ by 0.05 e or more.", "A Bader charge is not an oxidation state: in a salt it's usually smaller, and in an alloy it also counts how the atoms share the space.", "Our own script averages the atoms' charges, and gives any maximum of the density on a bond between two like atoms of a non-metal or metalloid to those atoms.", "The remaining notes are on the crystal's structure and ground state.", "In a crystal of molecules, the gap in r²SCAN+rVV10 was typically 35 to 45% narrower than by G₀W₀ in our tests."], "structure": {"cell": {"a": 8.317, "b": 7.552, "c": 13.104, "beta": 97.87}, "sites": [["C", "4e", 0.01, 0.2417, 0.0218], ["C", "4e", 0.0626, 0.0936, 0.1835], ["C", "4e", 0.1005, 0.5492, 0.3267], ["C", "4e", 0.121, 0.1923, 0.1064], ["C", "4e", 0.2001, 0.604, 0.4145], ["H", "4e", 0.0525, 0.1819, 0.4606], ["H", "4e", 0.1503, 0.0267, 0.7683], ["H", "4e", 0.3283, 0.5706, 0.4248], ["H", "4e", 0.3235, 0.7473, 0.087], ["H", "4e", 0.4188, 0.5848, 0.1606], ["H", "4e", 0.4799, 0.7048, 0.682], ["H", "4e", 0.4842, 0.191, 0.4252], ["O", "4e", 0.3373, 0.1522, 0.5148], ["O", "4e", 0.3665, 0.1353, 0.7012], ["O", "4e", 0.4194, 0.0854, 0.1187], ["N", "4e", 0.1468, 0.6985, 0.4894], ["N", "4e", 0.4342, 0.7057, 0.1268], ["S", "4e", 0.3294, 0.2497, 0.6101], ["Cl", "4e", 0.1871, 0.0248, 0.2924]], "relaxed_in": "r²SCAN+rVV10", "starting_structure": "a measured one from the Crystallography Open Database"}, "values": {"mean_charges_e": {"C": 0.21, "H": 0.34, "O": -1.41, "N": -1.26, "S": 3.46, "Cl": -0.2}, "charges_of_unlike_sites_e": {"C1": 0.6, "C2": 0.06, "C3": 0.01, "C4": -0.15, "C5": 0.55, "H1": 0.11, "H2": 0.13, "H3": 0.13, "H4": 0.51, "H5": 0.51, "H6": 0.51, "H7": 0.51, "N1": -1.31, "N2": -1.2}, "mean_basin_volumes_Å3": {"C": 10.2, "H": 4.0, "O": 17.6, "N": 15.9, "S": 5.0, "Cl": 29.6}}, "ground_state": {"method": "r²SCAN+rVV10", "program": "our DFT code", "energy_above_hull_meV_per_atom": 218, "magnetic_order": "none"}, "notes_on_the_results": {"notes": ["The basins leave out 3% of the cell, where the density is under 0.001 electrons per bohr³."]}, "run_times": {"this_property": ["Our DFT code, r²SCAN+rVV10 single point with Bader charges (76 atoms, 48 k-points): 33 s on 16 vCPUs (AMD EPYC)."]}}